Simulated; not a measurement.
{"formula": "TiGeSi", "space_group": "Cmcm", "property": "phonon spectrum", "method": {"name": "harmonic phonons by finite displacements in r²SCAN", "program": "The DFT code for the forces and phonopy 4.13 for the interpolation, with our own scripts for the force constants and sums", "known_error": "In our tests on crystals that r²SCAN makes metals without moments, the entropy at 298 K was typically 2% from the measured one and at worst 13% too low (13 crystals), the highest optical frequency at Γ, without any longitudinal shift, typically 4% and at worst 14% (14), and the zone's boundary wasn't tested."}, "notes": ["The force constants are from frozen waves at 21 distinct wavevectors, on a superlattice that is at least 14 Å across.", "The electrons are smeared by 0.15 eV, which weakens any anomaly that comes from the Fermi surface.", "The sums over the modes are given whether or not the crystal survives to each temperature, and leave out anharmonicity, thermal expansion and the electrons' part.", "The k-points can move a metal's low modes far: in our tests a denser mesh raised one by half in one metal, and made a large imaginary one real in another.", "An instability that the Fermi surface causes between the calculated wavevectors could be missed, as could a weak one to a uniform strain.", "The Debye temperature is that of a Debye spectrum with the same mean frequency, and can lie far from the usual one, which rests on the sound waves.", "The dispersion's lines are in the reciprocal axes of the conventional cell, and run from Γ up to the wave that doubles the primitive cell. A point with * is interpolated, which is least sure for the lowest branches, and can make a real mode imaginary.", "Wavevectors q are in the reciprocal axes of the conventional cell. After ≡ comes the shortest equivalent one."], "values": {"has_imaginary_modes": false, "highest_frequency_cm-1": 381, "optical_frequencies_at_gamma_cm-1": [117, 152, 167, 177, 179, 197, 277, 288, 289, 303, 305, 312, 325, 326, 340], "frequencies_at_zone_boundary_cm-1": {"q = (1, 0, 0) ≡ (0, 1, 0)": [77, 93, 93, 106, 108, 133, 175, 196, 201, 267, 290, 298, 299, 299, 311, 325, 327, 344], "q = (1/2, 1/2, 0)": [81, 170, 176, 187, 192, 223, 229, 235, 240, 246, 280, 286, 302, 304, 306, 313, 332, 337], "q = (1/2, 1/2, 1/2)": [111, 111, 151, 151, 198, 198, 202, 202, 244, 244, 269, 269, 308, 308, 319, 319, 381, 381], "q = (1, 0, 1/2) ≡ (0, 1, 1/2)": [113, 113, 174, 174, 186, 186, 238, 238, 260, 260, 279, 279, 300, 300, 312, 312, 336, 336], "q = (0, 0, 1/2)": [114, 114, 173, 173, 198, 198, 241, 241, 256, 256, 277, 277, 306, 306, 311, 311, 334, 334]}, "dispersion_cm-1": {"(ζ, 0, 0)": {"ζ = 0": [0, 0, 0, 117, 152, 167, 177, 179, 197, 277, 288, 289, 303, 305, 311, 325, 326, 340], "ζ = 1/4*": [77, 106, 135, 142, 186, 194, 195, 207, 223, 266, 284, 291, 293, 295, 316, 321, 330, 348], "ζ = 1/2": [81, 169, 176, 190, 190, 224, 229, 235, 237, 248, 281, 286, 302, 305, 309, 310, 334, 336], "ζ = 3/4*": [89, 107, 130, 156, 158, 187, 204, 224, 231, 260, 276, 286, 293, 304, 304, 325, 327, 348], "ζ = 1": [77, 93, 93, 106, 108, 133, 175, 196, 201, 267, 290, 298, 299, 299, 311, 325, 327, 344]}, "(0, ζ, 0)": {"ζ = 0": [0, 0, 0, 117, 152, 167, 177, 179, 197, 277, 288, 289, 303, 305, 311, 325, 326, 340], "ζ = 1/4*": [24, 26, 32, 115, 153, 157, 179, 185, 196, 275, 289, 290, 303, 304, 312, 325, 326, 341], "ζ = 1/2": [46, 52, 63, 110, 140, 152, 177, 193, 196, 271, 289, 293, 302, 302, 312, 325, 327, 342], "ζ = 3/4*": [66, 76, 91, 101, 121, 143, 176, 196, 199, 268, 290, 296, 299, 301, 311, 325, 327, 343], "ζ = 1": [77, 93, 93, 106, 108, 133, 175, 196, 201, 267, 290, 298, 299, 299, 311, 325, 327, 344]}, "(0, 0, ζ)": {"ζ = 0": [0, 0, 0, 117, 152, 167, 177, 179, 197, 277, 288, 289, 303, 305, 311, 325, 326, 340], "ζ = 1/8*": [48, 53, 81, 126, 136, 182, 188, 193, 201, 271, 283, 289, 304, 304, 309, 328, 330, 338], "ζ = 1/4": [82, 104, 137, 143, 147, 176, 211, 227, 228, 264, 268, 290, 300, 302, 305, 327, 329, 343], "ζ = 3/8*": [97, 136, 148, 167, 168, 212, 225, 233, 251, 257, 281, 283, 294, 298, 315, 320, 322, 345], "ζ = 1/2": [114, 114, 173, 173, 198, 198, 241, 241, 256, 256, 277, 277, 306, 306, 311, 311, 334, 334]}}, "density_of_states": {"bin_width_cm-1": 20, "percent_of_modes": [0, 0, 0, 1, 4, 4, 4, 6, 5, 7, 8, 7, 4, 9, 11, 14, 6, 5, 3, 0]}, "mean_frequency_cm-1": 239, "mean_frequency_by_element_cm-1": {"Ti": 252, "Ge": 178, "Si": 286}, "debye_temperature_of_the_mean_frequency_K": 458, "widest_gap_cm-1": 0, "zero_point_energy_meV_per_atom": 44.4, "vibrational_free_energy_meV_per_atom": {"50 K": 44, "100 K": 43, "200 K": 31, "298 K": 10, "600 K": -95, "1000 K": -292}, "vibrational_entropy_J_per_K_mol_atoms": {"50 K": 1.1, "100 K": 5.5, "200 K": 16.2, "298 K": 24.6, "600 K": 40.9, "1000 K": 53.4}, "isochoric_heat_capacity_J_per_K_mol_atoms": {"50 K": 3.0, "100 K": 10.8, "200 K": 19.4, "298 K": 22.2, "600 K": 24.2, "1000 K": 24.7}, "isochoric_specific_heat_at_298_K_J_per_g_K": 0.448, "mean_on_site_force_constant_N_per_m": {"Ti": 190, "Ge": 155, "Si": 142}, "rms_displacement_along_one_axis_at_298_K_Å": {"Ti": 0.062, "Ge": 0.073, "Si": 0.069}, "rms_displacement_along_one_axis_at_0_K_Å": {"Ti": 0.039, "Ge": 0.039, "Si": 0.048}, "rms_displacement_by_axis_at_298_K_Å": {"Ti": {"a": 0.06, "b": 0.064, "c": 0.061}, "Ge": {"a": 0.067, "b": 0.088, "c": 0.06}, "Si": {"a": 0.069, "b": 0.07, "c": 0.069}}}, "structure": {"cell": {"a": 3.575, "b": 14.085, "c": 3.608}, "sites": [["Ti", "4c", 0, 0.1088, 0.25], ["Ge", "4c", 0, 0.4366, 0.25], ["Si", "4c", 0, 0.7499, 0.25]], "relaxed_in": "r²SCAN", "starting_structure": "a calculated one from the Alexandria database"}, "ground_state": {"method": "r²SCAN", "program": "dft", "energy_above_hull_meV_per_atom": 56, "magnetic_order": "none"}, "notes_on_the_results": {"notes": ["The zone's boundary is listed only where a wave doubles the cell. The softest mode there has 49% of its kinetic energy on Ge, 29% on Ti and 22% on Si, and moves the atoms mostly along a.", "The spectrum has no gap wider than 6 cm⁻¹."]}, "run_times": {"this_property": ["r²SCAN single point (6 atoms, 1,280 k-points): 22 s on 4 vCPUs (Intel Xeon).", "r²SCAN single point, 100 runs: from 12 s (6 atoms, 1,280 k-points) to 6.8 min (24 atoms, 320 k-points) on 16 vCPUs, summing to 2.9 h.", "phonopy, phonon spectrum and thermal properties from given force constants (6 atoms): 2 s on 4 vCPUs (Intel Xeon).", "phonopy, phonon density of states from given force constants (6 atoms): 2 s on 4 vCPUs (Intel Xeon).", "phonopy, phonon dispersion from given force constants (6 atoms): 2 s on 4 vCPUs (Intel Xeon).", "Together these used 46 vCPU-hours."]}}